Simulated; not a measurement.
{"formula": "C30H16CuN6O2", "space_group": "P-1", "property": "refractive index and optical absorption", "method": {"name": "r²SCAN+rVV10 by independent particles, moved to HSE06's gap, without excitons, local fields, phonons or spin–orbit coupling", "program": "dft", "known_error": "We have no test on magnets, and in our tests on 54 other crystals with direct gaps over 1.2 eV, it missed the refractive index measured below the gap by 3% on average."}, "notes": ["In a magnet one shift for all transitions is crude, and those within an ion's own shell, which colour many such crystals, are missing. Local fields, which are strong in a molecule or a molecular ion, would lower the index most along its bonds, and can halve the birefringence, though they hardly changed a carbonate's.", "The onsets share the error of HSE06's gap. In our tests on nine magnetic oxides of copper, HSE06's gap was always wider than the measured one, by 1.4 eV on average.", "Coordinates of k are in the reciprocal axes of the conventional cell.", "The remaining notes are on the crystal's structure and ground state.", "r²SCAN binds monovalent Cu in oxides too weakly against divalent Cu and the metal, by about 0.1 eV for each Cu atom in our test against measurement. So it makes Cu₂O unstable against CuO and Cu, though the real one is stable.", "Without a U, the gap in r²SCAN+rVV10 of a compound with moments on an open d shell can be several times too narrow.", "r²SCAN+rVV10 can choose the wrong magnetic order, or give one to a crystal that really has none."], "caution": "The crystal's structure or ground state is in some doubt; see the notes after the results.", "structure": {"cell": {"a": 6.954, "b": 7.408, "c": 11.663, "alpha": 82.3, "beta": 86.92, "gamma": 68.26}, "sites": [["Cu", "1a", 0, 0, 0], ["C", "2i", 0.0458, 0.7635, 0.6138], ["C", "2i", 0.0996, 0.9055, 0.342], ["C", "2i", 0.1276, 0.0589, 0.3901], ["C", "2i", 0.1505, 0.2187, 0.1106], ["C", "2i", 0.1852, 0.3638, 0.1622], ["C", "2i", 0.3148, 0.0312, 0.1167], ["C", "2i", 0.3148, 0.0309, 0.443], ["C", "2i", 0.3407, 0.1855, 0.4941], ["C", "2i", 0.3496, 0.2034, 0.825], ["C", "2i", 0.3733, 0.3226, 0.2174], ["C", "2i", 0.3952, 0.3395, 0.8764], ["C", "2i", 0.4129, 0.7154, 0.0696], ["C", "2i", 0.4685, 0.8591, 0.7766], ["C", "2i", 0.4813, 0.8447, 0.4505], ["C", "2i", 0.4956, 0.0105, 0.8276], ["O", "2i", 0.0192, 0.7593, 0.9418], ["N", "2i", 0.0767, 0.7777, 0.3042], ["N", "2i", 0.1926, 0.6219, 0.6146], ["N", "2i", 0.2736, 0.895, 0.0665], ["H", "2i", 0.0661, 0.5085, 0.1592], ["H", "2i", 0.2164, 0.3278, 0.4891], ["H", "2i", 0.2036, 0.2429, 0.781], ["H", "2i", 0.2854, 0.4886, 0.8755], ["H", "2i", 0.3255, 0.8872, 0.7322], ["H", "2i", 0.3673, 0.6143, 0.0292], ["H", "2i", 0.3933, 0.4374, 0.2584], ["H", "2i", 0.4649, 0.7253, 0.4126]], "relaxed_in": "r²SCAN+rVV10", "starting_structure": "a measured one from the Crystallography Open Database"}, "values": {"refractive_index_at_long_wavelengths": 2.72, "electronic_permittivity": 7.93, "refractive_index_at_589_nm": 1.89, "refractive_index_at_589_nm_by_polarisation": {"at 37° from a": 1.16, "at 42° from c": 2.07, "at 24° from b": 2.34}, "birefringence_at_long_wavelengths": 1.622, "birefringence_at_589_nm": 1.182, "abbe_number": null, "onset_of_direct_absorption_at_1_per_μm_eV": 0.55, "onset_above_band_gap_eV": 0.03, "onset_of_direct_absorption_at_10_per_μm_eV": 0.91, "direct_absorption_at_589_nm_per_μm": 7.7, "efficiency_of_an_ideal_solar_cell_0.5_μm_thick_by_direct_absorption_percent": 15.4}, "ground_state": {"method": "r²SCAN+rVV10", "program": "dft", "energy_above_hull_meV_per_atom": 295, "magnetic_order": "ferromagnetic", "kind_of_order_is_decided_in_this_method": false}, "notes_on_the_results": {"notes": ["Every transition is moved up by 0.25 eV, which makes the least direct gap 0.55 eV, as in HSE06. The band gap in HSE06 is 0.52 eV, and without a phonon or the flip of a spin nothing is absorbed between the two.", "The transition across r²SCAN+rVV10's least direct gap, at a point near k = (0.08, −0.31, 0.13), is weak: its Kane energy 2|p|²/m is 0.21 eV, as a mean over polarisations. The first transition at that point whose mean Kane energy is 1 eV or more lies 1.04 eV higher.", "Some polarisation reaches 1 per μm at 0.55 eV, and each has done so by 2.44 eV. But they don't all reach it at once until 2.73 eV.", "Up to 8 eV, the mean ε₂, smoothed by 0.1 eV, has 7 peaks, of which the lowest in energy and the most prominent are 8.2 at 0.7 eV, 4.2 at 1.6 eV, 4.2 at 3.9 eV and 2.3 at 7.7 eV.", "Light of 589 nm lies above the direct gap, so the index there is the real part of a complex one, which we haven't tested and which can change fast with the wavelength. The mean index doesn't rise from 656 nm to 486, where it is 1.77 and 1.64, so it has no Abbe number.", "The mean indices, the absorption, its onsets and the efficiency are from n and k averaged over the three principal polarisations, whose permittivities are the eigenvalues of the complex tensor. The electronic permittivity is the mean of those eigenvalues in the static limit, and so needn't be the mean index squared. At 589 nm the three polarisations have indices of 1.27, 2.05 and 2.33, and coefficients 4πk/λ of 1.8, 21 and 0.21 per μm. The principal polarisations aren't all linear here, so their indices differ from those of linear ones, which give the birefringence. The onsets that are given for single polarisations are for linear ones, which needn't be these. Where the polarisations differ much, a real film or powder can be far from their mean, depending on its grains' size and orientation.", "Sunlight (AM1.5G) offers 66.2 mA/cm² above the band gap of 0.52 eV, of which a film 500 nm thick on a mirror, with no reflection at its front, absorbs 64.5. With only the radiative loss of a perfect absorber with that gap, a film's efficiency would be 15.4%.", "The remaining notes are on the crystal's structure and ground state.", "Its volume ends 7% smaller than in the measured structure from which it began. The calculation leaves out thermal and zero-point expansion.", "The magnetic order is undecided, since the lowest states are too close to rank with confidence."]}, "run_times": {"this_property": ["HSE06 single point with band energies, 3 runs (55 atoms, 18 k-points, bands at 7 k-points, spin-polarised): 56 to 72 s each on 32 vCPUs (AMD EPYC), summing to 3.2 min.", "PBEsol+U single point, 2 runs (55 atoms, 6 k-points, spin-polarised): 17 to 39 s each on 4 vCPUs (Intel Xeon).", "PBEsol+U search for the lowest filling of the orbitals (55 atoms, 6 k-points, spin-polarised, light settings): 16 s on 4 vCPUs (AMD EPYC).", "r²SCAN+rVV10 single point with independent-particle optics (55 atoms, 96 k-points, 233 bands, k·p interpolation between the k-points, spin-polarised): 2.2 min on 16 vCPUs (AMD EPYC).", "r²SCAN+rVV10 single point with independent-particle optics (55 atoms, 96 k-points, 1 k-point for the optics, 61 empty bands, spin-polarised): 3.4 min on 16 vCPUs (Intel Xeon).", "Together these used 3.3 vCPU-hours."]}}